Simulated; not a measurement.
{"formula": "Rb2Gd2TeS3", "space_group": "P3m1", "property": "band gap", "method": {"name": "HSE06, without phonons or spin–orbit coupling, but for the values that name the coupling", "program": "dft", "known_error": "In our tests on 150 semiconductors to which it gave 1 to 4 eV, HSE06 missed the measured gap by 0.3 eV on average, and was up to about 1 eV too narrow in ionic ones."}, "notes": ["Whether the gap is direct is judged in the zone of the magnetic cell, which is twice as large as the crystal's primitive cell and folds its bands.", "That is with the moments along c, and is only an estimate, since a magnet's band edges may be other states in the two methods.", "The remaining notes are on the crystal's structure and ground state.", "r²SCAN+rVV10 can choose the wrong magnetic order, or give one to a crystal that really has none."], "caution": "The crystal's structure or ground state is in some doubt; see the notes after the results.", "values": {"band_gap_eV": 1.77, "gap_type": "direct", "least_direct_gap_eV": 1.77, "band_gap_with_spin_orbit_eV": 1.55}, "structure": {"cell": {"a": 4.179, "c": 15.727}, "sites": [["Rb", "1a", 0, 0, 0], ["Rb", "1b", "1/3", "2/3", 0.4772], ["Gd", "1c", "2/3", "1/3", 0.2385], ["Gd", "1c", "2/3", "1/3", 0.7626], ["Te", "1a", 0, 0, 0.6424], ["S", "1a", 0, 0, 0.3306], ["S", "1b", "1/3", "2/3", 0.1461], ["S", "1b", "1/3", "2/3", 0.8528]], "relaxed_in": "r²SCAN+rVV10", "starting_structure": "a calculated one from the Open Quantum Materials Database"}, "ground_state": {"method": "r²SCAN+rVV10", "program": "dft", "energy_above_hull_meV_per_atom": 27, "band_gap_eV": 1.38, "band_gap_with_spin_orbit_eV": 1.16, "magnetic_order": "antiferromagnetic", "kind_of_order_is_decided_in_this_method": false}, "notes_on_the_results": {"notes": ["The gap with spin–orbit coupling is HSE06's, less the 0.22 eV that the coupling takes from the gap in r²SCAN+rVV10 on this structure.", "The remaining notes are on the crystal's structure and ground state.", "The magnetic order is undecided, since the lowest states are too close to rank with confidence.", "The gap depends on the order: in r²SCAN+rVV10 and on the same k-points, another state, with a net moment of 7.0 μB per formula unit, has a gap that is 0.23 eV narrower."]}, "run_times": {"this_property": ["HSE06 single point with band energies (16 atoms, 18 k-points, bands at 6 k-points, spin-polarised): 2.5 min on 16 vCPUs (Intel Xeon).", "PBEsol+U single point (16 atoms, 6 k-points, spin-polarised): 14 s on 4 vCPUs (Intel Xeon).", "HSE06 single point (16 atoms, 18 k-points, spin-polarised): 66 s on 16 vCPUs (Intel Xeon).", "Together these used 59 vCPU-minutes."]}}